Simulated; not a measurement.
{"formula": "K2Tl2HgBr6", "space_group": "C2/m", "property": "effective masses", "method": {"name": "r²SCAN+rVV10 without spin–orbit coupling or phonons, as the bare bands' conductivity masses, averaged over each edge's carriers at 300 K", "program": "The DFT code and BoltzTraP2 26.3.1", "known_error": "In our tests against HSE06 with spin–orbit coupling, r²SCAN's mean masses were 8% off for the electrons of 12 semiconductors and 13% off for the holes of nine, which were mostly too light."}, "notes": ["A carrier's mass is the harmonic mean over directions.", "The distance to the next band is the least at one k-point, among the states within 0.1 eV of the edge.", "Spin–orbit coupling on its heavy atoms can change the masses markedly.", "Coordinates of k are in the reciprocal axes of the conventional cell.", "The remaining notes are on the crystal's structure and ground state.", "Without spin–orbit coupling, the gap in r²SCAN+rVV10 of a halide of Tl or Pb is typically about 10% too narrow."], "values": {"electron_mass_mₑ": 1.4, "electron_masses_by_direction_mₑ": {"along [101]": 0.77, "along b": 1.3, "at 3° from [10−1]": 23}, "electron_density_of_states_mass_mₑ": 3.6, "effective_density_of_conduction_states_at_300_K_per_cm3": 1.7e+20, "conduction_bottom_at": "near k = (0.59, 0.01, −0.05)", "distance_to_the_next_conduction_band_eV": 1.53, "hole_mass_mₑ": 1.3, "hole_masses_by_direction_mₑ": {"at 5° from [101]": 0.67, "along b": 1.9, "at 3° from [10−1]": 4.3}, "hole_density_of_states_mass_mₑ": 3.2, "effective_density_of_valence_states_at_300_K_per_cm3": 1.4e+20, "valence_top_at": "near k = (0.59, 0.01, −0.05)", "distance_to_the_next_valence_band_eV": 0.3}, "structure": {"cell": {"a": 8.037, "b": 13.121, "c": 7.807, "beta": 109.48}, "sites": [["K", "4g", 0, 0.3393, 0], ["Tl", "4h", 0, 0.1825, 0.5], ["Hg", "2a", 0, 0, 0], ["Br", "4i", 0.2084, 0, 0.7616], ["Br", "8j", 0.2243, 0.149, 0.2231]], "relaxed_in": "r²SCAN+rVV10", "starting_structure": "a calculated one from the Alexandria database"}, "ground_state": {"method": "r²SCAN+rVV10", "program": "dft", "energy_above_hull_meV_per_atom": 59, "magnetic_order": "none"}, "run_times": {"this_property": ["r²SCAN+rVV10 single point with band energies, 5 runs (11 atoms, 3×3×3 k-mesh): from 10 s (bands at 48 k-points) to 28 s (bands at 267 k-points) on 16 vCPUs, summing to 1.7 min.", "r²SCAN+rVV10 single point with band energies (11 atoms, 3×3×3 k-mesh, bands at 2 k-points): 9 s on 4 vCPUs (Intel Xeon).", "BoltzTraP2, band interpolation and Boltzmann transport (11 atoms, 3 bands, 540 irreducible k-points): 4 s on 4 vCPUs (Intel Xeon).", "Together these used 28 vCPU-minutes."]}}